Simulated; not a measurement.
{"formula": "InGaN2", "space_group": "I-42d", "property": "point defect", "of": {"defect": "Si on Ga's site"}, "method": {"name": "DD-RSH-CAM supercell at one k-point, with the atoms held where r²SCAN left them after a search in PBEsol, and corrected for its size", "program": "VASP 6.6.1, with our DFT code for the band gap and the permittivities, and pydefect 0.10.1 for the correction", "known_error": "Seventeen donors' levels were 0.19 eV from measured ones on average, but the six deeper than 0.1 eV were 0.4 off and the worst 1.7."}, "notes": ["Charges from +1 to −1 were calculated, in a supercell of 64 atoms whose images lie 9.5 Å apart. There, at one mean-value k-point, away from Γ, VASP relaxed ten defect structures with PBEsol, and then, with r²SCAN, the best at each charge that the defect held. A relaxation stops, often at its first step in the second functional, once it is predicted to gain under 4 meV more in the first or 8 meV in the second, and that gain is counted. One that runs out of steps may have up to 50 meV left. The size correction (after Kumagai and Oba) uses a static permittivity of 12.0 to 12.3 by axis.", "Only the nearest neighbours are listed, so longer bonds may be left out.", "A shallow level's depth isn't the hybrid's own, since the model takes its mass and permittivity from the study in r²SCAN."], "caution": "Some of these results are doubtful; see the notes after them.", "values": {"host_band_gap_eV": 1.6, "stable_charges": [1, 0], "transition_levels": [{"charges": "+1/0", "above_valence_band_eV": 1.59, "below_conduction_band_eV": 0.01, "kind": "shallow donor"}]}, "structure": {"cell": {"a": 4.771, "c": 9.364}, "sites": [["In", "4a", 0, 0, 0], ["Ga", "4b", 0, 0, 0.5], ["N", "8d", 0.2863, 0.25, 0.125]], "relaxed_in": "r²SCAN", "starting_structure": "a calculated one from the Alexandria database"}, "ground_state": {"method": "r²SCAN", "program": "our DFT code", "energy_above_hull_meV_per_atom": 33, "magnetic_order": "none"}, "notes_on_the_results": {"notes": ["VASP then ran DD-RSH-CAM on two of the defect's structures and on the perfect cell, with the atoms held. Those are the states that were stable in r²SCAN or might become so, and the hybrid hasn't tested any other charge. The valence-band top is the perfect cell's highest level, moved by r²SCAN's step from its k-point to the true top, and the gap of 1.6 eV is DD-RSH-CAM's by our DFT code. DD-RSH-CAM's share of exact exchange falls from 100% at short range to 14% at long range, which is the inverse of the crystal's electronic permittivity, and is half way between at 0.4 Å.", "As the Fermi level rises through the gap, the defect's charge goes from +1 to 0. (+1/0) is shallow: no deeper state of its electron was found, and a hydrogen-like model with a calculated band mass of 0.11 free-electron masses binds it by roughly 0.01 eV. No negative state was found to be stable in the gap.", "Counting from the valence-band top, the study from r²SCAN's energies, in HSE06's gap of 1.5 eV, has (+1/0) shallow, about 0.01 eV from the conduction-band bottom by a hydrogen-like model.", "At a charge of +1, it has 4 N at 1.78 Å, where Ga had 4 N at 1.96 Å.", "In DD-RSH-CAM some of the charge is in a band at a charge of 0, so that state is left out.", "At a charge of −1 the extra electrons spread widely from each of the search's usual starting structures that settled in PBEsol, whose conduction band lies too low. So four distorted starting structures were relaxed again at a k-point where that band lies 1.04 eV higher. None gave a settled structure with those electrons localised in the gap. A DX centre isn't ruled out.", "These further numbers aren't settled. A state at a charge of 0 isn't counted, since some of the charge is in a band. If it is counted, then by DD-RSH-CAM's own states, at +1 and 0, (+1/0) lies 0.87 eV inside the conduction band. The energy of so spread an electron depends on the cell. At its one k-point, the perfect crystal's lowest empty level lies 1.35 eV above the conduction-band bottom, and the electron gains up to 0.27 eV by exchange with itself.", "The remaining notes are on the crystal's structure and ground state.", "At its size, the gap in r²SCAN is typically 20 to 40% too narrow, by our tests, and can be under half the real one."]}, "run_times": {"this_property": ["Our DFT code, r²SCAN DFPT permittivity and Born charges with their ground state (8 atoms, 400 k-points, further k-points of its own for the field's response): 96 s on 4 vCPUs (AMD EPYC 7R13).", "Our DFT code, RPA@r²SCAN dielectric matrix at one q-point with its ground state (8 atoms, 9 k-points, 956 empty bands, 150 eV screening cutoff): 20 s on 16 vCPUs (AMD EPYC).", "Our DFT code, DD-RSH-CAM single point (8 atoms, 147 k-points): 14 min on 16 vCPUs (AMD EPYC).", "Our DFT code, r²SCAN single point (8 atoms, 5×5×5 k-mesh): 7 s on 4 vCPUs (AMD EPYC).", "Our DFT code, HSE06 single point (8 atoms, 147 k-points): 8.5 min on 16 vCPUs (AMD EPYC).", "Our DFT code, r²SCAN single point with band energies (8 atoms, 6×6×6 k-mesh, bands at 4 k-points): 8 s on 4 vCPUs (AMD EPYC).", "Our DFT code, r²SCAN DFPT Γ-point phonons, permittivity and Born charges with their ground state (8 atoms, 400 k-points, further k-points of its own for the field's response): 30 s on 16 vCPUs (AMD EPYC).", "pydefect, finite-size charge corrections, 10 runs: 2 to 3 s each on 4 vCPUs (AMD EPYC), summing to 22 s.", "Its runs, timed or not, include those on the perfect crystal, and the semilocal search for the defect's structures."]}}